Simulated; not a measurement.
{"material": "amorphous SiO₂/largely crystalline HfO₂ with an oxide layer of 50% Al and 50% Be, at 3.6×10¹⁴ cations/cm²", "family": "thinner and thicker dipole layers between amorphous silica and largely crystalline hafnia", "design": {"dopant": "Be", "codopant": "Al", "share": 50, "cations": 4}, "added_cations_1e14_per_cm2": {"Al": 1.81, "Be": 1.81}, "method": "Learned potentials made this structure. NEP89 quenched the two films, and PET-MAD relaxed them, and then, with every mass set to 25 u, melted the middle of the stack at 5000 K, held it at 3200 K for 4.5 ps, cooled it to 1400 K in 9 ps and then to 100 K, and relaxed it. r²SCAN at 500 eV (PAW, Γ point, dipole correction) then relaxed it for up to 12 steps, towards 0.12 eV/Å. Atoms tagged 0 stayed where the potentials put them, and those tagged 2 moved as one body. The undoped stacks' and crystalline oxides' values were calculated beforehand in the DFT code, with the same PAW files. A threshold shift is the vacuum step of a blank, which is the same stack with a layer of HfO₂, less this stack's. The blank's layer has as many cations as this one. What HSE06 adds to the blank is taken from a blank with eight. No cell was tested for whether bonds still join the silica to the hafnia.", "check_against_measurements": "At this dose the method failed its check. With La, Al and Y, mean shifts from the blank were 0.165 V off, where predicting no shift gives 0.166, though the three came out in the measured order. From the stack with no layer, which wasn't the check's zero, they were 0.05 V off. The measured values were interpolated or scaled from other doses, and the other elements and quantities are unchecked at this one. Measured with Al alone, in other stacks: +40 mV for each 10¹⁴/cm² (Suarez-Segovia et al., IEEE Electron Device Letters), and +0.12 V for 0.56 nm of its oxide (Zheng et al., IEEE Transactions on Electron Devices, 2022). No measured shift was compared for Be.", "limits": "There is no silicon channel, gate metal or fixed charge, and the layer was put at the interface by hand. The potentials have no explicit long-range electrostatics. PET-MAD's energies favour large dipoles more than r²SCAN's do, so it probably exaggerates differences between layers. The slab's free faces can set its gap. The melt's height is fixed by an assumed volume for each oxide, which the added thickness mostly repeats.", "note": "This is one small glass. Its step scatters from glass to glass by 0.6 to 1.2 V, depending on the layer, so only the mean of many is a prediction. A state's shares are as the DFT code divides it among the atoms, and another division would give other shares.", "zero_of_the_shifts": "The blank only adds HfO₂ to HfO₂, which should shift nothing, yet its vacuum step lies 0.21 ± 0.05 V from that of the stack with no layer, for an unknown cause. So the zero of these shifts is unsure by about that much, and those from the blank were mostly more negative than the measured ones.", "threshold_shift_of_all_cells_V": {"mean": 0.135, "standard_error": 0.071, "cells": 126, "mean_from_the_stack_with_no_layer": 0.341}, "r2SCAN": {"vacuum_step_hafnia_less_silica_eV": -1.31, "slab_gap_eV": 4.096, "highest_filled_state_shares": {"O": 0.94, "Si": 0.01, "Hf": 0.05, "Be": 0.0, "Al": 0.0}, "lowest_empty_state_shares": {"O": 0.38, "Si": 0.0, "Hf": 0.62, "Be": 0.0, "Al": 0.0}, "threshold_shift_V": 0.123, "largest_force_left_eV_per_angstrom": 0.081, "dopants": {"Al": {"effective_coordination_number": 3.91, "oxygen_bond_angstrom": 1.779, "share_of_its_oxygens_on_Si": 0.38, "share_of_its_oxygens_on_Hf": 0.88}, "Be": {"effective_coordination_number": 3.7, "oxygen_bond_angstrom": 1.611, "share_of_its_oxygens_on_Si": 0.75, "share_of_its_oxygens_on_Hf": 0.75}}, "Si_O_Si_bridges": 39, "oxygens_on_one_Si": 19, "O_O_bonds": 0}, "structure_from_the_learned_potentials": {"cell_angstrom": [10.5, 10.5, 27.0], "elements": "O O O O O O Si O O O O O Si Si O O Si O O Si O O Si Si O O O Si O Si Si O O O O O Si O O O Si O O Si Si Si O Si Si Si Si Si O O Si Si O O O O O Si O O Si O O O O O O O Hf O Hf Hf O Hf Hf Hf O Hf O O O O O O O Hf Hf O Hf Hf O O O O Hf O O O Hf O O O O Hf O O O O O Hf O O O Hf Hf Hf O Hf O O O Hf Hf O O O O O O O O O O Hf Hf O O O Hf O Be O Al Al O O O Be O", "tags": "110111010000111101000011111101010110011010100010111110011111100110000001211121212222122121212111212211212112111221112111122221221122122221211122111111111", "positions_angstrom": [[9.781, 2.867, 11.007], [3.187, 0.014, 10.512], [5.738, 10.232, 6.215], [1.547, 1.616, 17.972], [0.218, 5.777, 11.829], [5.022, 1.999, 10.232], [6.43, 6.566, 7.443], [7.817, 5.639, 15.872], [1.25, 0.537, 7.328], [0.655, 1.933, 5.208], [3.642, 8.702, 6.653], [6.142, 5.999, 8.965], [8.816, 5.536, 17.095], [5.022, 6.675, 9.944], [10.051, 1.163, 8.921], [1.806, 9.695, 14.195], [0.728, 7.141, 7.844], [1.67, 2.287, 9.757], [9.621, 7.134, 5.298], [8.644, 1.46, 8.182], [10.139, 5.967, 7.602], [3.02, 0.403, 5.535], [3.75, 5.796, 15.25], [6.949, 1.807, 14.388], [3.639, 5.575, 13.585], [9.01, 5.12, 9.964], [6.15, 5.728, 12.943], [0.873, 6.043, 15.545], [0.461, 9.756, 5.102], [4.753, 5.227, 12.425], [0.999, 1.764, 8.365], [4.301, 5.608, 10.92], [2.16, 6.698, 7.192], [0.651, 7.018, 9.486], [0.982, 0.986, 11.941], [4.944, 6.432, 6.729], [1.363, 0.512, 5.712], [7.982, 2.67, 9.054], [4.747, 9.752, 12.533], [7.773, 0.113, 7.956], [4.482, 0.509, 9.687], [8.379, 9.39, 5.786], [9.815, 2.379, 16.261], [7.14, 9.61, 6.843], [4.124, 10.233, 6.592], [3.674, 7.267, 7.364], [6.299, 1.53, 12.572], [10.28, 2.947, 6.192], [10.025, 6.353, 10.527], [5.902, 9.204, 11.479], [8.656, 8.164, 12.384], [8.512, 3.61, 10.283], [5.296, 4.151, 17.723], [0.056, 8.493, 7.249], [9.87, 8.713, 5.796], [5.814, 2.662, 11.502], [9.824, 9.037, 13.083], [5.61, 7.706, 11.003], [4.731, 6.855, 15.902], [7.352, 9.156, 12.187], [7.13, 3.606, 11.212], [9.252, 5.818, 6.245], [8.962, 2.128, 6.73], [5.766, 10.082, 10.102], [0.831, 2.403, 11.183], [9.746, 4.379, 5.602], [3.961, 7.389, 8.959], [6.796, 8.162, 7.506], [7.65, 5.815, 6.651], [4.055, 0.388, 8.086], [0.745, 3.134, 7.508], [9.053, 7.618, 10.9], [5.248, 6.653, 20.367], [8.621, 4.212, 17.998], [2.579, 10.443, 12.417], [7.778, 5.123, 13.917], [5.247, 2.769, 21.841], [6.902, 8.292, 17.853], [3.497, 4.065, 21.471], [2.013, 0.329, 16.174], [1.748, 2.769, 21.843], [6.999, 9.316, 21.468], [10.498, 0.286, 20.082], [6.997, 2.815, 19.886], [3.56, 1.416, 13.27], [5.25, 8.021, 21.838], [5.247, 10.461, 21.893], [1.097, 5.065, 14.302], [3.496, 2.814, 19.886], [2.707, 3.18, 13.905], [3.498, 9.315, 21.468], [7.04, 9.7, 16.373], [6.995, 4.065, 21.471], [0.216, 3.191, 17.851], [1.798, 9.485, 17.687], [1.909, 4.174, 17.833], [3.498, 0.287, 20.079], [8.523, 1.274, 14.362], [8.746, 6.651, 20.369], [0.001, 8.066, 19.882], [8.886, 9.359, 17.978], [8.635, 1.59, 18.322], [10.498, 9.313, 21.47], [3.595, 4.171, 15.573], [3.499, 5.538, 20.082], [0.148, 7.54, 15.602], [3.578, 1.662, 16.232], [1.747, 6.651, 20.366], [1.24, 2.092, 14.663], [9.482, 3.93, 13.617], [5.274, 1.617, 18.245], [8.748, 8.02, 21.84], [8.747, 10.462, 21.898], [6.885, 3.052, 17.865], [5.734, 0.698, 14.629], [2.392, 6.49, 15.906], [10.498, 2.813, 19.889], [8.677, 0.486, 16.659], [0.192, 8.385, 17.784], [3.58, 3.156, 17.655], [6.983, 1.804, 16.279], [5.249, 1.402, 20.368], [3.499, 8.064, 19.884], [1.747, 5.211, 21.894], [5.247, 5.211, 21.895], [5.245, 0.309, 16.612], [1.748, 1.401, 20.37], [8.749, 2.77, 21.843], [8.709, 6.839, 18.067], [10.388, 5.26, 16.636], [8.744, 5.211, 21.897], [6.996, 5.537, 20.081], [1.73, 7.064, 18.282], [7.001, 8.066, 19.883], [1.747, 8.02, 21.837], [7.0, 0.289, 20.08], [1.748, 10.46, 21.896], [3.635, 7.946, 17.561], [10.497, 4.065, 21.472], [5.197, 9.362, 18.069], [5.351, 6.949, 18.299], [10.421, 10.098, 15.942], [8.75, 1.402, 20.372], [10.495, 5.537, 20.083], [0.332, 4.724, 12.906], [8.454, 6.892, 13.358], [9.928, 2.448, 14.51], [0.211, 9.019, 14.521], [3.667, 9.588, 16.136], [6.788, 3.394, 14.321], [1.49, 3.493, 12.266], [5.087, 0.638, 13.238], [4.683, 3.576, 12.347]]}, "structure_after_r2SCAN": {"cell_angstrom": [10.5, 10.5, 27.0], "elements": "O O O O O O Si O O O O O Si Si O O Si O O Si O O Si Si O O O Si O Si Si O O O O O Si O O O Si O O Si Si Si O Si Si Si Si Si O O Si Si O O O O O Si O O Si O O O O O O O Hf O Hf Hf O Hf Hf Hf O Hf O O O O O O O Hf Hf O Hf Hf O O O O Hf O O O Hf O O O O Hf O O O O O Hf O O O Hf Hf Hf O Hf O O O Hf Hf O O O O O O O O O O Hf Hf O O O Hf O Be O Al Al O O O Be O", "tags": "110111010000111101000011111101010110011010100010111110011111100110000001211121212222122121212111212211212112111221112111122221221122122221211122111111111", "positions_angstrom": [[9.815, 2.815, 10.975], [3.204, -0.021, 10.456], [5.738, 10.232, 6.215], [1.6, 1.43, 17.831], [0.274, 5.744, 11.812], [5.069, 1.962, 10.161], [6.43, 6.566, 7.443], [7.896, 5.483, 15.757], [1.25, 0.537, 7.328], [0.655, 1.933, 5.208], [3.642, 8.702, 6.653], [6.142, 5.999, 8.965], [8.907, 5.367, 16.97], [5.006, 6.637, 9.928], [10.053, 1.163, 8.913], [1.863, 9.554, 14.096], [0.728, 7.141, 7.844], [1.709, 2.256, 9.733], [9.621, 7.134, 5.298], [8.644, 1.46, 8.182], [10.139, 5.967, 7.602], [3.02, 0.403, 5.535], [3.861, 5.714, 15.119], [7.023, 1.672, 14.251], [3.676, 5.556, 13.468], [9.054, 5.075, 9.953], [6.188, 5.61, 12.864], [0.981, 5.905, 15.458], [0.461, 9.756, 5.102], [4.784, 5.142, 12.34], [0.999, 1.764, 8.365], [4.306, 5.506, 10.839], [2.16, 6.698, 7.192], [0.684, 7.003, 9.48], [1.002, 0.92, 11.896], [4.944, 6.432, 6.729], [1.363, 0.512, 5.712], [7.981, 2.665, 9.044], [4.749, 9.671, 12.477], [7.773, 0.113, 7.956], [4.513, 0.472, 9.662], [8.379, 9.39, 5.786], [9.866, 2.22, 16.123], [7.14, 9.61, 6.843], [4.124, 10.233, 6.592], [3.674, 7.267, 7.364], [6.328, 1.427, 12.46], [10.28, 2.947, 6.192], [10.065, 6.309, 10.511], [5.912, 9.137, 11.443], [8.66, 8.091, 12.333], [8.548, 3.572, 10.274], [5.402, 3.998, 17.58], [0.056, 8.493, 7.249], [9.87, 8.713, 5.796], [5.853, 2.6, 11.444], [9.844, 8.954, 13.01], [5.584, 7.632, 11.019], [4.836, 6.79, 15.748], [7.364, 9.085, 12.141], [7.173, 3.56, 11.209], [9.252, 5.818, 6.245], [8.962, 2.128, 6.73], [5.775, 10.011, 10.064], [0.861, 2.341, 11.148], [9.746, 4.379, 5.602], [3.961, 7.389, 8.959], [6.796, 8.162, 7.506], [7.65, 5.815, 6.651], [4.055, 0.388, 8.086], [0.745, 3.134, 7.508], [9.06, 7.553, 10.85], [5.319, 6.471, 20.204], [8.716, 4.041, 17.87], [2.6, 10.343, 12.337], [7.838, 5.003, 13.801], [5.318, 2.587, 21.677], [6.947, 8.097, 17.674], [3.568, 3.883, 21.307], [2.083, 0.19, 16.05], [1.819, 2.587, 21.68], [7.07, 9.134, 21.305], [10.569, 0.104, 19.919], [7.068, 2.633, 19.723], [3.595, 1.317, 13.179], [5.321, 7.839, 21.675], [5.318, 10.279, 21.729], [1.222, 4.915, 14.227], [3.566, 2.632, 19.722], [2.761, 3.084, 13.836], [3.569, 9.133, 21.305], [7.097, 9.535, 16.215], [7.066, 3.883, 21.307], [0.294, 3.019, 17.698], [1.881, 9.306, 17.546], [1.996, 3.988, 17.647], [3.569, 0.105, 19.916], [8.595, 1.143, 14.187], [8.816, 6.469, 20.205], [0.072, 7.883, 19.719], [8.939, 9.178, 17.819], [8.696, 1.404, 18.166], [10.569, 9.131, 21.306], [3.724, 4.087, 15.436], [3.57, 5.356, 19.918], [0.235, 7.386, 15.472], [3.647, 1.542, 16.08], [1.818, 6.469, 20.203], [1.3, 1.968, 14.558], [9.568, 3.84, 13.537], [5.358, 1.461, 18.084], [8.819, 7.838, 21.676], [8.818, 10.28, 21.734], [6.979, 2.891, 17.712], [5.8, 0.573, 14.498], [2.5, 6.381, 15.8], [10.569, 2.631, 19.725], [8.736, 0.305, 16.511], [0.258, 8.228, 17.646], [3.69, 3.01, 17.513], [7.078, 1.647, 16.12], [5.32, 1.22, 20.205], [3.57, 7.882, 19.72], [1.818, 5.029, 21.73], [5.318, 5.029, 21.732], [5.315, 0.151, 16.462], [1.818, 1.219, 20.207], [8.82, 2.588, 21.68], [8.801, 6.667, 17.936], [10.478, 5.111, 16.518], [8.815, 5.029, 21.733], [7.067, 5.355, 19.918], [1.78, 6.89, 18.126], [7.072, 7.884, 19.72], [1.818, 7.837, 21.674], [7.071, 0.107, 19.917], [1.819, 10.278, 21.733], [3.687, 7.806, 17.407], [10.568, 3.883, 21.309], [5.274, 9.197, 17.912], [5.404, 6.775, 18.145], [10.498, 9.947, 15.83], [8.82, 1.22, 20.208], [10.566, 5.355, 19.919], [0.416, 4.628, 12.836], [8.464, 6.813, 13.301], [9.988, 2.314, 14.378], [0.274, 8.876, 14.413], [3.732, 9.458, 15.997], [6.868, 3.265, 14.204], [1.541, 3.429, 12.2], [5.088, 0.566, 13.143], [4.709, 3.492, 12.29]]}, "run_times": ["melt and quench of 2 cells with the learned potential PET-MAD, 64 runs (153 atoms): 2,022 to 5,559 s each on 4 vCPUs (AMD EPYC, Intel Xeon).", "r²SCAN relaxation, 128 runs (153 atoms): 87 to 717 s each on 16 vCPUs (AMD EPYC, Intel Xeon).", "HSE06 single point, 4 runs (153 atoms): 352 to 826 s each on 16 vCPUs (AMD EPYC, Intel Xeon)."]}